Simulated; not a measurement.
{"formula": "BaTiO3", "space_group": "R3m", "property": "point defect", "of": {"defect": "Ta on Ti's site"}, "method": {"name": "HSE06 supercell at one k-point, with the atoms relaxed from where r²SCAN left them after a search in PBEsol, and corrected for its size, with r²SCAN's changes of energy in a larger supercell of 130 atoms", "program": "VASP 6.6.1, with our DFT code for the band gap and the permittivities, and pydefect 0.10.1 for the correction", "known_error": "Twenty donors' levels were 0.13 eV from measured ones on average, but the eight deeper than 0.1 eV were 0.3 off and the worst 1.2; those tests had no larger supercell and no relaxation in the hybrid."}, "notes": ["Charges from +1 to −1 were calculated, in a supercell of 60 atoms whose images lie 9.8 Å apart. There, at one mean-value k-point, away from Γ, VASP relaxed ten defect structures with PBEsol, and then, with r²SCAN, the best at each charge that the defect held. A relaxation stops, often at its first step in the second functional, once it is predicted to gain under 4 meV more in the first or 8 meV in the second, and that gain is counted. One that runs out of steps may have up to 50 meV left. The size correction (after Kumagai and Oba) uses a static permittivity of 24 to 46 by axis.", "Where Ta has a partly filled d or f shell, its levels are less sure, since its starting structures and spins are r²SCAN's, and a hybrid too can misplace such a shell.", "Only the nearest neighbours are listed, so longer bonds may be left out.", "In such a compound of Ti, HSE06's gap may be too wide as well as too narrow, and the levels' depths err with it.", "The remaining notes are on the crystal's structure and ground state.", "The gap in r²SCAN is typically 20 to 30% too narrow, by our tests."], "caution": "Some of these results are doubtful; see the notes after them.", "structure": {"cell": {"a": 5.68, "c": 6.994}, "sites": [["Ba", "3a", 0, 0, 0], ["Ti", "3a", 0, 0, 0.4865], ["O", "9b", 0.1635, 0.8365, 0.3496]], "relaxed_in": "r²SCAN", "starting_structure": "a measured one from the Crystallography Open Database"}, "values": {"host_band_gap_eV": 4.2, "stable_charges": [1, 0], "further_charges_may_be_stable": true, "transition_levels": [{"charges": "+1/0", "above_valence_band_eV": 3.37, "below_conduction_band_eV": 0.83}], "capture_of_a_carrier": {"charge_before": 0, "captures": "hole", "zero_phonon_line_eV": 3.37, "relaxation_energy_eV": 0.84, "mean_phonon_energy_meV": 78, "huang_rhys_factor": 10.7, "classical_barrier_to_nonradiative_capture_eV": 1.92, "emission_peak_if_radiative_eV": 2.54, "emission_width_at_300_K_eV": 0.63}}, "ground_state": {"method": "r²SCAN", "program": "our DFT code", "energy_above_hull_meV_per_atom": 0, "magnetic_order": "none"}, "notes_on_the_results": {"notes": ["VASP then relaxed the perfect cell and two of the defect's structures in HSE06, on the same lattice. The perfect cell's atoms moved by up to 0.03 Å, which gained 0.13 eV, and the defect's structures were given the same moves beforehand. The valence-band top is the perfect cell's highest level, moved by r²SCAN's step from its k-point to the true top. The gap of 4.20 eV is HSE06's by our DFT code on r²SCAN's structure, plus the 0.24 eV by which relaxing widened it at the cell's k-point.", "With r²SCAN, VASP also relaxed the states that are stable or nearly so in a larger supercell, of 130 atoms whose images lie 12.7 Å apart, and corrected them likewise. That changed their energies by +0.03 eV at +1 and −0.11 eV at 0. HSE06 wasn't run in that cell, and its energies at those charges are given the same changes. A still larger cell might move a level by up to as much again, either way.", "As the Fermi level rises through the gap, the defect's charge goes from +1 to 0. (+1/0) lies 3.37 eV above the valence-band top and 0.83 eV below the conduction-band bottom. No negative state was found to be stable in the gap (but no starting structure put a second electron into the first one's distortion).", "Counting from the valence-band top, the study from r²SCAN's energies, in HSE06's gap of 3.96 eV on r²SCAN's structure, has (+1/0) at 3.53 eV. That study's energy at a charge of 0 isn't plain r²SCAN's, whose self-interaction tends to spread a carrier. The trapped electron's energy is taken from its orbital, as calculated in the same structure without that carrier.", "At a charge of +1, it has 6 O at 1.94 to 2.06 Å, where Ti had 6 O at 1.84 to 2.20 Å. At a charge of 0, with one unpaired electron and 81% of the atoms' spin on one Ti, it has 6 O at 1.95 to 2.06 Å, where Ti had 6 O at 1.84 to 2.20 Å.", "The defect's own relaxation in HSE06 gained 0.01 eV at +1 and 0.10 eV at 0. With self-interaction taken out, the study in r²SCAN traps an electron 0.43 eV from the conduction-band bottom, at a charge of 0. Methods can differ by half an eV or more on such a carrier, even on one structure.", "At a charge of 0 the defect can capture a hole from the valence-band top, which frees 3.37 eV. The atoms then move, by 1.6 amu^½ Å in mass-weighted distance, and give 0.84 eV to phonons, so the emission peaks at 2.54 eV. Of that relaxation, 0.19 eV is the correction for the cell's size, mostly for the ions' polarisation beyond it. The motion and its forces are only those within the cell. By the forces that set off that motion, the phonons' mean energy is 78 meV, and so the Huang–Rhys factor is 11. That makes the band 0.60 eV wide at half its height in the cold, and 0.63 eV at 300 K. The two states' parabolas cross 1.9 eV up, which is the classical barrier to capture without light. Any error in HSE06's gap passes into these energies. Stiff modes rule the phonons' mean energy, so the Huang–Rhys factor is a lower bound. In our one test, HSE06 put the emission of C in GaN 0.6 eV too low."]}, "run_times": {"this_property": ["Our DFT code, r²SCAN single point, 2 runs (5 atoms): 6 s (128 k-points) and 8 s (9×9×9 k-mesh) on 4 vCPUs (AMD EPYC).", "Our DFT code, HSE06 single point with band energies (5 atoms, 128 k-points, bands at 2 k-points): 14 s on 16 vCPUs (AMD EPYC).", "Our DFT code, r²SCAN single point with band energies (5 atoms, 250 k-points, bands at 4 k-points): 6 s on 4 vCPUs (AMD EPYC).", "Our DFT code, r²SCAN DFPT Γ-point phonons, permittivity and Born charges with their ground state (5 atoms, 128 k-points, 128-point k-mesh for the density and further k-points of its own for the field's response): 19 s on 4 vCPUs (AMD EPYC).", "pydefect, finite-size charge corrections, 18 runs: 2 to 4 s each on 4 vCPUs, summing to 42 s.", "Its runs, timed or not, include those on the perfect crystal, and the semilocal search for the defect's structures."]}}